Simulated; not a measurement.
{"formula": "Nb3B2", "space_group": "P4/mbm", "property": "surface energy and work function", "of": {"face": "(0 0 1)", "terminations": ["NbB2, with 2 Nb at 1.65 Å beneath it as cut", "2 Nb, with NbB2 at 1.65 Å beneath it as cut"]}, "method": {"name": "r²SCAN on a slab", "program": "dft", "known_error": "In our r²SCAN tests, work functions were 0.2 eV too low on average and up to 0.7 (37 faces of 16 crystals), and five elements' mean surface energies within 21% of measurement; compounds' are untested."}, "notes": ["The surface stress is rough: in our test on one face of a metal, it went from 0.8 to 1.9 N/m with the mesh and the thickness.", "The cut breaks 36.3 Nb–Nb (2.82 to 3.30 Å) and 31.2 Nb–B (2.45 to 2.51 Å) bonds per nm², for the two new faces together.", "The slab's two sides differ, so its energy and stress are their means, and any pair of numbers is in the order of the terminations.", "The slab is bare and stoichiometric. A learned potential (PET-OMat) chose its cut and starting positions, from which r²SCAN relaxed it, with its middle held. A reconstruction may have been missed, and no other thickness was tried."], "values": {"mean_surface_energy_J_per_m2": 3.49, "work_function_eV": [3.73, 4.2], "mean_tensile_surface_stress_averaged_over_directions_N_per_m": 4.3, "outer_atoms_move_out_from_slab_middle_A": [{"Nb": 0.07, "B": -0.15}, {"Nb": -0.1}]}, "measured": ["Measured on Nb3B2 (P4/mbm): work function 3.37 eV (298 K).", "Measured on Nb3B2 (P4/mbm): work function 3.3 eV (thermionic emission)."], "structure": {"cell": {"a": 6.206, "c": 3.296}, "sites": [["Nb", "2a", 0, 0, 0], ["Nb", "4h", 0.1784, 0.6784, 0.5], ["B", "4g", 0.3946, 0.8946, 0]], "relaxed_in": "r²SCAN", "starting_structure": "a calculated one from the Materials Project", "slab": {"atoms": 40, "thickness_A": 13.2, "surface_cell": {"a": 6.21, "b": 6.21, "gamma": 90.0}}}, "ground_state": {"method": "r²SCAN", "program": "dft", "energy_above_hull_meV_per_atom": 0, "magnetic_order": "none"}, "run_times": {"this_property": ["The learned potential PET-OMat, first guess at the structure, which DFT may not use (10 atoms): 14 s on 4 vCPUs (AMD EPYC).", "The learned potential PET-OMat, screening and relaxations of candidate slabs, 4 runs (at most 112 atoms): from 31 s (1 face) to 2.2 min (11 faces) on 16 vCPUs, summing to 4.4 min.", "r²SCAN relaxation in a fixed cell, 4 runs (cell with vacuum): from 2.1 min (40 atoms, 36 k-points, 5 steps) to 3.8 min (30 atoms, 55 k-points, 6 steps) on 16 vCPUs, summing to 11 min.", "r²SCAN single point, 7 runs: from 8 s (10 atoms, 1,683 k-points) to 49 s (30 atoms, 119 k-points, cell with vacuum) on 16 vCPUs (AMD EPYC), summing to 3.5 min.", "Together these used 5.0 vCPU-hours.", "These runs were for 4 cuts of its faces together."]}}